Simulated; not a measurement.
{"formula": "PaS2Cl", "space_group": "Cmcm", "property": "orbital make-up of the electronic states", "method": {"name": "r²SCAN+rVV10, with Löwdin's projections of the states", "program": "our DFT code", "known_error": "In our tests on 61 crystals, our DFT code and VASP agreed within 0.05 eV on a centre and 1 point on a share nine times in ten, but another choice of orbitals often changes a share by 10 to 60% of itself, and typically moves a centre by 0.1 eV, or by 0.3 for an early metal's d and 0.7 for a metal's p."}, "notes": ["Our DFT code projects the states on free atoms' orbitals, made orthogonal by Löwdin's method, and our own script averages over energy, so counts and shares are approximate.", "A shell's centre is the mean energy of the middle 80% of its filled states, over all its element's atoms, and its marks are the means around their 10% and 90% points. Its count includes its share of the bonds, so a formally empty shell has one too.", "Energies are from the valence-band top, and states are counted down to −12 eV, or −17 for Pa 6d, S 3p and Cl 3p. A shell may have gaps between its marks, so its centre is a mean and needn't be a level. Weight in a distant band can pull a mark far out, and the centre too.", "In reality the 5f states of Pa are much changed by spin–orbit coupling and by correlation, which are left out, so their figures are only a rough guide.", "The shares of the highest filled and the lowest empty state are means over any states that are degenerate with them. Those within 0.3 eV can differ, since a flatter band nearby can outweigh that state.", "The rest of the states lies in shells that aren't named, such as most elements' outer s, or in no orbital, as between the atoms. Most metals' empty p shells aren't projected on, so their neighbours' counts and shares take in part of that weight.", "The d shell of Pa is wide enough to take in part of the neighbours' states, so its weight in the filled states can be too high.", "The remaining notes are on the crystal's structure and ground state.", "Few compounds of Pa have been made, so a missing competing phase is likelier than usual."], "caution": "The crystal's structure or ground state is in some doubt; see the notes after the results.", "values": {"filled_shells": {"Pa 6d": {"electrons_per_atom": 2.6, "centre_eV": null, "lower_mark_eV": null, "upper_mark_eV": -2.1}, "Pa 5f": {"electrons_per_atom": 1.6, "centre_eV": -2.38, "lower_mark_eV": -4.2, "upper_mark_eV": -1.2}, "S 3p": {"electrons_per_atom": 4.3, "centre_eV": -2.76, "lower_mark_eV": -4.9, "upper_mark_eV": -1.3}, "Cl 3p": {"electrons_per_atom": 5.2, "centre_eV": -4.17, "lower_mark_eV": -5.3, "upper_mark_eV": -2.2}}, "shares_within_0.3_eV_of_the_valence_band_top_percent": {"S 3p": 70, "Pa 5f": 14, "Cl 3p": 12, "Pa 6d": 1, "the rest": 4}, "shares_within_0.3_eV_of_the_conduction_band_bottom_percent": {"Pa 5f": 92, "Pa 6d": 4, "S 3p": 2, "Cl 3p": 1, "the rest": 1}, "shares_of_the_highest_filled_state_percent": {"S 3p": 72, "Cl 3p": 15, "Pa 5f": 10, "Pa 6d": 1, "the rest": 3}, "shares_of_the_lowest_empty_state_percent": {"Pa 5f": 97, "S 3p": 2, "the rest": 1}}, "structure": {"cell": {"a": 3.852, "b": 11.745, "c": 8.1}, "sites": [["Pa", "4c", 0, 0.2517, 0.25], ["S", "8f", 0, 0.1484, 0.5636], ["Cl", "4c", 0, 0.5833, 0.25]], "relaxed_in": "r²SCAN+rVV10", "starting_structure": "a calculated one from the Alexandria database"}, "ground_state": {"method": "r²SCAN+rVV10", "program": "our DFT code", "energy_above_hull_meV_per_atom": 8, "magnetic_order": "none"}, "notes_on_the_results": {"notes": ["Part of Pa 6d lies far down, among the s bands, which pull its lower mark down to −13.2 eV, and can pull its centre too, which comes out at −5.56 eV, so neither is given as a value.", "The remaining notes are on the crystal's structure and ground state.", "In r²SCAN+rVV10, a gap as narrow as this crystal's is often half the real one, or less."]}, "run_times": {"this_property": ["Our DFT code, r²SCAN+rVV10 single point with density of states (8 atoms, 256 k-points, 1,575-point k-mesh for the density of states): 10 s on 16 vCPUs (AMD EPYC)."]}}